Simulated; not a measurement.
{"series": "Loss of OH from Si(OH)Z3 as a radical, in the gas", "what_changes": "the ligand Z, which stays", "about": "These values are gathered from the members' own records, and the series may have further members that aren't given here. A pair of members is compared in the methods that have both. The methods disagree on it if two put it in opposite orders, each by more than any stated margin, and it's otherwise too close to tell if one is within that margin. Signs are counted likewise. A percentage is null where the mean size is within the margin. Agreement between methods doesn't show that they're right.", "quantities": [{"quantity": "the reaction's enthalpy at 298 K, in kJ/mol", "methods_and_checks": ["Single points, in Gaussian bases, on PBE0-D3(BJ) structures, with shared vibrational and spin–orbit terms. CCSD(T) is in a triple-zeta basis, with MP2's correction to quadruple zeta. A member may never have been made. The check that follows covers only the members that are marked as within it. On 36 measured main-group bond enthalpies (nearly all to H, halogens or alkyls, and none of them to Ga or In), ωB97M-V is off by a mean of 10 kJ/mol (3.1%), and passes the marks that were set beforehand."], "members": [{"member": "SiH3(OH) (Z = H)", "ωB97M-V": 514.6, "PBE0-D3(BJ)": 490.3, "r²SCAN-D4": 488.3, "ωB97M(2)": 515.6, "CCSD(T)": 511.7}, {"member": "SiMe3(OH) (Z = Me)", "ωB97M-V": 550.5, "PBE0-D3(BJ)": 521.0, "r²SCAN-D4": 522.1, "ωB97M(2)": 549.1, "CCSD(T)": 545.2}, {"member": "SiF3(OH) (Z = F)", "ωB97M-V": 581.4, "PBE0-D3(BJ)": 555.8, "r²SCAN-D4": 555.9, "ωB97M(2)": 578.3, "CCSD(T)": 583.2}, {"member": "SiCl3(OH) (Z = Cl)", "ωB97M-V": 542.3, "PBE0-D3(BJ)": 514.9, "r²SCAN-D4": 514.5, "ωB97M(2)": 543.9, "CCSD(T)": 541.7}, {"member": "Si(NMe2)3(OH) (Z = NMe2, dimethylamido)", "ωB97M-V": 565.2, "PBE0-D3(BJ)": 533.9, "r²SCAN-D4": 531.1, "ωB97M(2)": 561.8, "CCSD(T)": 559.7}, {"member": "Si(OH)4 (Z = OH, hydroxo)", "ωB97M-V": 577.0, "PBE0-D3(BJ)": 549.4, "r²SCAN-D4": 547.7, "ωB97M(2)": 575.4, "CCSD(T)": 576.9}, {"member": "Si(OH)(OMe)3 (Z = OMe, methoxo)", "ωB97M-V": 579.5, "PBE0-D3(BJ)": 550.4, "r²SCAN-D4": 548.5, "ωB97M(2)": 576.1, "CCSD(T)": 577.2}, {"member": "Si(OH)(OtBu)3 (Z = OtBu, tert-butoxo)", "ωB97M-V": 584.2, "PBE0-D3(BJ)": 551.0, "r²SCAN-D4": 549.8, "ωB97M(2)": 577.7}], "agreement": {"margin": 4.0, "all methods": {"on_each_member's_sign": {"agree": 8, "disagree": 0}, "on_each_pair's_order": {"agree": 21, "disagree": 0, "too_close_to_tell": 7}}, "PBE0-D3(BJ) against ωB97M-V": {"on_each_member's_sign": {"agree": 8, "disagree": 0}, "on_each_pair's_order": {"agree": 23, "disagree": 0, "too_close_to_tell": 5}, "mean_difference": -28.5, "mean_absolute_difference_as_percent_of_the_mean_size": 5.1, "mean_absolute_difference_in_changes_between_members_as_percent_of_their_mean_size": 12.6}, "r²SCAN-D4 against ωB97M-V": {"on_each_member's_sign": {"agree": 8, "disagree": 0}, "on_each_pair's_order": {"agree": 23, "disagree": 0, "too_close_to_tell": 5}, "mean_difference": -29.6, "mean_absolute_difference_as_percent_of_the_mean_size": 5.3, "mean_absolute_difference_in_changes_between_members_as_percent_of_their_mean_size": 14.3}, "ωB97M(2) against ωB97M-V": {"on_each_member's_sign": {"agree": 8, "disagree": 0}, "on_each_pair's_order": {"agree": 22, "disagree": 0, "too_close_to_tell": 6}, "mean_difference": -2.1, "mean_absolute_difference_as_percent_of_the_mean_size": 0.5, "mean_absolute_difference_in_changes_between_members_as_percent_of_their_mean_size": 11.0}, "CCSD(T) against ωB97M-V": {"on_each_member's_sign": {"agree": 7, "disagree": 0}, "on_each_pair's_order": {"agree": 18, "disagree": 0, "too_close_to_tell": 3}, "mean_difference": -2.13, "mean_absolute_difference_as_percent_of_the_mean_size": 0.5, "mean_absolute_difference_in_changes_between_members_as_percent_of_their_mean_size": 11.5}}}, {"quantity": "the length of the bond that breaks, in Å", "methods_and_checks": ["Relaxed in PBE0-D3(BJ), in the DFT code. On 33 measured gas-phase bond lengths, PBE0-D3(BJ) is off by a mean of 0.009 Å (0.5%), and passes the marks that were set beforehand."], "members": [{"member": "SiH3(OH) (Z = H)", "PBE0-D3(BJ)": 1.649}, {"member": "SiMe3(OH) (Z = Me)", "PBE0-D3(BJ)": 1.661}, {"member": "SiF3(OH) (Z = F)", "PBE0-D3(BJ)": 1.604}, {"member": "SiCl3(OH) (Z = Cl)", "PBE0-D3(BJ)": 1.616}, {"member": "Si(NMe2)3(OH) (Z = NMe2, dimethylamido)", "PBE0-D3(BJ)": 1.655}, {"member": "Si(OH)4 (Z = OH, hydroxo)", "PBE0-D3(BJ)": 1.631}, {"member": "Si(OH)(OMe)3 (Z = OMe, methoxo)", "PBE0-D3(BJ)": 1.632}, {"member": "Si(OH)(OtBu)3 (Z = OtBu, tert-butoxo)", "PBE0-D3(BJ)": 1.639}]}]}